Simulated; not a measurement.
{"formula": "NaH3Se2O6", "space_group": "P2_1/c", "property": "an insulator's quasiparticle gap, as photoemission measures it", "method": {"name": "a repeat of G₀W₀, starting from the crystal as relaxed in r²SCAN", "program": "VASP 6.6.1", "settings": {"start": "r²SCAN"}, "as_run": ["G₀W₀ was repeated only on a coarser k-mesh and with the smaller bases, with no estimate of the repeat's own error. The corrections for finer meshes and for the largest basis are our DFT code's in both results, and are unchecked."], "by_quantity": ["band gap, least direct gap: G₀W₀ from r²SCAN"], "the_first_calculation_in_general": "One step of many-body perturbation theory corrects a starting functional's band edges for screened exchange and correlation. Excitons, phonons and spin–orbit coupling, which usually lower absorption edges, are left out. Started from r²SCAN it averaged 0.1 eV above 24 simple solids' measured gaps, and started from HSE06 0.3, scattering by 0.2. From r²SCAN, shallow filled d levels left gaps too narrow, by 1.4 eV in CuCl and 0.5 in ZnO, probably partly because our basis is incomplete. Our DFT code calculates the quasiparticle levels. Our own scripts extrapolate them in plane waves and k-points, interpolate the corrections onto the crystal's denser bands, and for heavy atoms may estimate spin–orbit coupling from its effect in r²SCAN.", "caveats": ["In the real crystal, each H lies in one of two places at random. Here a third of them lie midway between those places, and the rest in one of them."]}, "caution": "Some of these results are doubtful; see the notes after them.", "values": {"band_gap_by_G₀W₀_from_r²SCAN_in_eV": 7.33, "least_direct_gap_by_G₀W₀_from_r²SCAN_in_eV": 7.48, "excess_of_the_least_direct_gap_over_the_band_gap_by_G₀W₀_from_r²SCAN_in_eV": 0.15}, "structure": {"cell": {"a": 5.804, "b": 4.853, "c": 11.564, "beta": 118.19}, "sites": [["Na", "2a", 0, 0, 0], ["H", "2b", 0.5, 0, 0], ["H", "4e", 0.2774, 0.0424, 0.6653], ["Se", "4e", 0.3274, 0.6195, 0.832], ["O", "4e", 0.1463, 0.7089, 0.1936], ["O", "4e", 0.332, 0.6741, 0.4531], ["O", "4e", 0.3519, 0.2099, 0.6415]], "relaxed_in": "r²SCAN", "starting_structure": "a calculated one from the Materials Cloud three-dimensional crystals database, as copied in the data set Massive Atomic Diversity"}, "notes_on_the_results": {"notes": ["VASP repeated G₀W₀ from r²SCAN on the ground state's structure, with its own PAW files, on 2 k-points. A band edge lies off that mesh, so the two codes are taken to differ there as they do on it. VASP also repeated the runs that extrapolate the basis, up to a cutoff of 165 eV in the screening, on a coarse mesh. The corrections for finer meshes and higher cutoffs are our DFT code's.", "Band gap by G₀W₀: 7.33 eV with VASP's runs in place of those of our DFT code, against 7.34 from our DFT code alone. The least direct gap is 7.48 eV, against 7.49.", "G₀W₀ was repeated only on a coarser k-mesh and with the smaller bases, with no estimate of the repeat's own error. The corrections for finer meshes and for the largest basis are our DFT code's in both results, and are unchecked."]}, "run_times": {"this_calculation": ["VASP, G₀W₀@r²SCAN quasiparticle energies with their ground state, 2 runs (24 atoms, 2 k-points): 6.8 min (752 bands, 100 eV screening cutoff) and 7.0 min (800 bands, 105 eV screening cutoff) on 16 vCPUs (Intel Xeon).", "VASP, G₀W₀@r²SCAN quasiparticle energies with their ground state (24 atoms, 2 k-points, 1,500 bands, 165 eV screening cutoff): 7.6 min on 60 vCPUs (Intel Xeon).", "Together these used 11 vCPU-hours."]}}